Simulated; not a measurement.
{"formula": "C12H16N4O6S", "space_group": "P2_1", "property": "band gap", "method": {"name": "HSE06, without phonons or spin–orbit coupling, but for the values that name the coupling", "program": "dft", "known_error": "In our tests on crystals of molecules or rare-gas atoms, HSE06's gap was 2 to 4.6 eV narrower than our G₀W₀'s and 3.8 narrower than one measured band gap, though 0.3 above one edge of absorption."}, "notes": ["HSE06's band edges were sought on its k-mesh, at points where the ground state's bands lie at or near their edges, and where its own levels pointed to a narrower gap. So a place that symmetry doesn't fix is usually taken from those bands, and is only rough.", "Coordinates of k are in the reciprocal axes of the conventional cell."], "values": {"band_gap_eV": 4.34, "gap_type": "indirect", "valence_top_at": "near k = (0.22, 0.06, 0.24)", "conduction_bottom_at": "zone-boundary point k = (0.5, 0, −0.5)", "least_direct_gap_eV": 4.37, "least_direct_gap_at": "near k = (0.25, 0.12, 0.24)", "band_gap_with_spin_orbit_eV": 4.34}, "structure": {"cell": {"a": 4.865, "b": 21.516, "c": 6.654, "beta": 103.14}, "sites": [["C", "2a", 0.0121, 0, 0.3436], ["C", "2a", 0.0118, 0.2262, 0.1189], ["C", "2a", 0.0171, 0.5673, 0.7355], ["C", "2a", 0.0638, 0.3352, 0.0642], ["C", "2a", 0.0649, 0.7544, 0.6916], ["C", "2a", 0.2669, 0.3738, 0.8265], ["C", "2a", 0.2548, 0.5625, 0.122], ["C", "2a", 0.2911, 0.2619, 0.8708], ["C", "2a", 0.298, 0.4818, 0.6818], ["C", "2a", 0.2913, 0.5659, 0.9028], ["C", "2a", 0.3617, 0.3164, 0.7729], ["C", "2a", 0.495, 0.3825, 0.5788], ["H", "2a", 0.1111, 0.2512, 0.4422], ["H", "2a", 0.1495, 0.1263, 0.476], ["H", "2a", 0.0776, 0.0054, 0.6465], ["H", "2a", 0.1029, 0.9724, 0.2369], ["H", "2a", 0.142, 0.4733, 0.0996], ["H", "2a", 0.1632, 0.0802, 0.2009], ["H", "2a", 0.1672, 0.1895, 0.1629], ["H", "2a", 0.1731, 0.7083, 0.9914], ["H", "2a", 0.1512, 0.6048, 0.1586], ["H", "2a", 0.2528, 0.7337, 0.6569], ["H", "2a", 0.3785, 0.4977, 0.5492], ["H", "2a", 0.4197, 0.6069, 0.8873], ["H", "2a", 0.3537, 0.6408, 0.5122], ["H", "2a", 0.4627, 0.5589, 0.2276], ["H", "2a", 0.4132, 0.9064, 0.5328], ["H", "2a", 0.4814, 0.1817, 0.6214], ["O", "2a", 0.0411, 0.6087, 0.5745], ["O", "2a", 0.0783, 0.5121, 0.1503], ["O", "2a", 0.1797, 0.9919, 0.5421], ["O", "2a", 0.3457, 0.207, 0.8395], ["O", "2a", 0.4417, 0.5103, 0.8672], ["O", "2a", 0.4669, 0.161, 0.4885], ["N", "2a", 0.1275, 0.386, 0.9756], ["N", "2a", 0.1356, 0.2762, 0.0184], ["N", "2a", 0.3522, 0.4159, 0.6987], ["N", "2a", 0.507, 0.3228, 0.619], ["S", "2a", 0.1343, 0.8364, 0.7494]], "relaxed_in": "r²SCAN+rVV10", "starting_structure": "a measured one from the Crystallography Open Database"}, "ground_state": {"method": "r²SCAN+rVV10", "program": "dft", "energy_above_hull_meV_per_atom": 217, "band_gap_eV": 3.56, "magnetic_order": "none"}, "notes_on_the_results": {"notes": ["Spin–orbit coupling doesn't change the gap in r²SCAN on this structure, and so is taken not to change HSE06's.", "The remaining notes are on the crystal's structure and ground state.", "Its volume ends 7% smaller than in the measured structure from which it began. The calculation leaves out thermal and zero-point expansion."]}, "run_times": {"this_property": ["HSE06 single point with band energies (78 atoms, 10 k-points, bands at 8 k-points): 62 s on 32 vCPUs (Intel Xeon).", "r²SCAN single point, 2 runs (78 atoms): 20 s (20 k-points) and 34 s (56 k-points) on 16 vCPUs (AMD EPYC).", "r²SCAN single point with band energies, 3 runs (78 atoms, 20 k-points): from 21 s (bands at 15 k-points) to 91 s (bands at 68 k-points) on 16 vCPUs, summing to 2.4 min.", "r²SCAN+SOC single point with band energies (78 atoms, 20 k-points, with a search for the band edges over many further k-points): 3.9 min on 16 vCPUs (Intel Xeon).", "Together these used 2.4 vCPU-hours.", "Of these, the runs added for a study of the band edges with spin–orbit coupling (methods run: r²SCAN, r²SCAN+SOC) used 1.9 vCPU-hours.", "A calculation may also rest on runs that weren't added for it."]}}